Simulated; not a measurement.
{"formula": "Ba4La2Cu6O13", "space_group": "Fmmm", "property": "effective masses", "method": {"name": "r²SCAN without spin–orbit coupling or phonons, as the bare bands' conductivity masses, averaged over each edge's carriers at 300 K", "program": "The DFT code and BoltzTraP2 26.3.1", "known_error": "We have no test on magnets, whose masses depend strongly on the functional."}, "notes": ["A carrier's mass is the harmonic mean over directions.", "The distance to the next band is the least at one k-point, among the states within 0.1 eV of the edge.", "The moments are held in their order, which a real crystal may have lost at 300 K. Another order, even of nearly the same energy, can halve or double a heavy mass.", "The calculated cell is nearly 2 copies of a smaller one. That folds the bands, so the next band can be the same one, brought from another wavevector.", "The remaining notes are on the crystal's structure and ground state.", "r²SCAN binds monovalent Cu in oxides too weakly against divalent Cu and the metal, by about 0.1 eV for each Cu atom in our test against measurement. So it makes Cu₂O unstable against CuO and Cu, though the real one is stable.", "r²SCAN can choose the wrong magnetic order, or give one to a crystal that really has none."], "caution": "Some of these results are doubtful; see the notes after them.", "values": {"electron_mass_mₑ": 0.91, "electron_masses_by_direction_mₑ": {"along a": 0.57, "along b": 0.71, "along c": 6.8}, "electron_density_of_states_mass_mₑ": 1.2, "effective_density_of_conduction_states_at_300_K_per_cm3": 3.3e+19, "distance_to_the_next_conduction_band_of_its_spin_eV": 0.01, "hole_mass_mₑ": 1.1, "hole_masses_by_direction_mₑ": {"along a": 0.7, "along b": 0.89, "along c": 20}, "hole_density_of_states_mass_mₑ": 3.0, "effective_density_of_valence_states_at_300_K_per_cm3": 1.3e+20, "distance_to_the_next_valence_band_of_its_spin_eV": 0.03}, "structure": {"cell": {"a": 7.784, "b": 7.907, "c": 23.762}, "sites": [["Ba", "16n", 0.2431, 0, 0.0936], ["La", "8d", 0.25, 0, 0.25], ["Cu", "8h", 0, 0.2375, 0], ["Cu", "16m", 0, 0.2484, 0.3249], ["O", "4a", 0, 0, 0], ["O", "8i", 0, 0, 0.182], ["O", "8i", 0, 0, 0.3156], ["O", "16j", 0.25, 0.25, 0.1834], ["O", "16m", 0, 0.229, 0.4248]], "relaxed_in": "r²SCAN", "starting_structure": "a calculated one from the Materials Project"}, "ground_state": {"method": "r²SCAN", "program": "dft", "energy_above_hull_meV_per_atom": 2, "magnetic_order": "antiferromagnetic"}, "notes_on_the_results": {"notes": ["The gap of these bands, 0.35 eV, is well under HSE06's, 2.45, but HSE06 can overstate the gaps of such compounds, so either may be the nearer.", "The remaining notes are on the crystal's structure and ground state.", "Without a U, the gap in r²SCAN of a compound with moments on an open d shell can be several times too narrow."]}, "run_times": {"this_property": ["r²SCAN single point with band energies, 7 runs (25 atoms, 100 k-points, spin-polarised): from 66 s (bands at 1 k-point) to 3.9 min (bands at 253 k-points) on 16 vCPUs (AMD EPYC), summing to 19 min.", "BoltzTraP2, band interpolation and Boltzmann transport (25 atoms, 16 bands, 657 irreducible k-points): 15 s on 4 vCPUs (Intel Xeon).", "Together these used 5.0 vCPU-hours."]}}